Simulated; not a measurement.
{"material": "AlN with Zn on 8.33% of the cation sites and Zr on 8.33% of the cation sites, as a (0001) film at +1% biaxial strain", "series": ["AlN with 4 X on cation sites and 4 Zr on cation sites, in a cell of 48 formula units, as a film at +1% strain: the element X changes", "AlN with 4 Zn on cation sites and 4 X on cation sites, in a cell of 48 formula units, as a film at +1% strain: the element X changes", "AlN with 4 Zn on cation sites and 4 Zr on cation sites, in a cell of 48 formula units, as a film: the strain changes", "AlN with n Zn on cation sites and n Zr on cation sites, in a cell of 48 formula units, as a film at +1% strain: the number n changes"], "method": "Plane-wave PAW DFT in our DFT code, with static nuclei, in a neutral periodic cell of 48 formula units, Al40Zn4Zr4N48. Structures were searched with the learned potential PET-MAD, which also proposed the steps, and relaxed on r²SCAN+rVV10's forces at the k-point (¼, ¼, ¼). Values in r²SCAN, PBEsol and LDA are each relaxed again in that functional, on its own lattice, and HSE06's are single points on the r²SCAN+rVV10 structures. Energies, gaps and charges are taken on four k-points that include Γ, after a search for lower electronic states, which also tries spin in the main method, and in the others if the gap is narrow. A gap is between the last filled and the first empty level there, a defect's included. The smooth cutoff is centred at 570 eV, or 510 eV in HSE06. The film is a bulk cell with no surfaces, whose plane is held at this strain from the same composition's stress-free wurtzite phase (positive is tensile). Its height is free. The cations are in one fixed quasi-random arrangement. Coordinations are Hoppe's effective ones, with their weighted bond lengths. The layered structure is the wurtzite's own cell, relaxed with each column's mean buckling held at zero, so it needn't be a minimum. Two cells' levels are lined up by the mean electrostatic potential at their N atoms. There is no vibrational, surface or interface energy.", "known_errors": ["The checks against measurements give mean differences, for r²SCAN+rVV10 unless another method is named. Our marks were set beforehand. A value's is in brackets, and changes between compositions or stresses have to be within 50% of their size, with 80% going the right way.", "The lattice constant a, against AlScN and GaScN films: 0.8% off on 13 values (mark 1%); the changes are 31% off; 9 of 9 go the right way. This met our marks.", "The ratio c/a, against AlScN, AlBN, GaScN and ZnMgO films: 0.9% off on 20 values (mark 1.5%); the changes are 33% off; 12 of 12 go the right way. This met our marks.", "The HSE06 gap, against AlScN, AlBN, AlYN and ZnMgO films: 12% off on 13 values (mark 10%); the changes are 39% off; 7 of 8 go the right way. This missed our marks.", "The dopant's share past which rock salt is lower than wurtzite, against where it first appears in films: 33% off on 4 values (mark 25%). This missed our marks. It's 49% against 35 to 40% in AlScN, 37% against 58% in ZnMgO, and 19% against 30% in AlCrN.", "Other dopants weren't checked, nor the effects of vacancies or strain.", "VASP's r²SCAN+rVV10 differs by 1% on 7 energies (of 339 meV per formula unit on average).", "In undoped crystals, on 33 energies (of 350 meV per formula unit on average), the differences from the RPA are 3% for r²SCAN+rVV10, 5% for r²SCAN, 9% for PBEsol, 6% for LDA and 4% for HSE06.", "A doped cell's stress-free phases are searched twice, the second time harder. So a lower form may remain.", "Another quasi-random arrangement of the dopants changed 36 energies between phases by 5% on average, and 27 meV per formula unit at most."], "energy_over_the_wurtzite_phase_meV_per_formula_unit": {"layered hexagonal (held flat)": {"r²SCAN+rVV10": 291.1, "r²SCAN": 297.0, "PBEsol": 256.5, "LDA": 261.0, "HSE06": 287.9, "methods_agree_on_the_sign": "yes"}}, "lowest_of_these": {"r²SCAN+rVV10": "wurtzite", "r²SCAN": "wurtzite", "PBEsol": "wurtzite", "LDA": "wurtzite", "HSE06": "wurtzite"}, "changes": {"from": "AlN with Zn on 8.33% of the cation sites and Zr on 8.33% of the cation sites, as a (0001) film at 0% biaxial strain", "the layered hexagonal (held flat) phase's energy over the wurtzite phase's, in meV per formula unit": {"r²SCAN+rVV10": -65.9, "r²SCAN": -64.3, "PBEsol": -64.3, "LDA": -67.2, "HSE06": -64.8, "methods_agree_on_the_sign": "yes"}, "the wurtzite phase's gap, in eV": {"r²SCAN+rVV10": -0.03, "r²SCAN": -0.03, "PBEsol": -0.03, "LDA": -0.03, "HSE06": -0.03, "methods_agree_on_the_sign": "too close to tell"}, "the wurtzite phase's last filled and first empty levels, in eV": {"HSE06": [0.08, 0.05]}}, "phases": {"wurtzite": {"search": "PET-MAD relaxed 17 starts, of which 17 kept this phase, and r²SCAN+rVV10 refined 1.", "r²SCAN+rVV10": {"a_A": 3.196, "c_A": 4.975, "c_over_a": 1.557, "mean_u": 0.3886, "least_and_most_buckling_of_a_column_A": [0.31, 0.62], "volume_per_cation_site_A3": 22.01, "by_element": {"Al": {"coordination": 4.0, "bond_A": 1.903, "bader_charge_e": 2.5}, "Zn": {"coordination": 3.9, "bond_A": 2.048, "bader_charge_e": 1.09}, "Zr": {"coordination": 4.0, "bond_A": 2.065, "bader_charge_e": 2.3}, "N": {"coordination": 3.9, "bond_A": 1.922, "bader_charge_e": -2.36}}, "mean_stress_in_the_plane_GPa": 4.0}, "r²SCAN": {"a_A": 3.2, "c_A": 4.984}, "PBEsol": {"a_A": 3.203, "c_A": 4.975}, "LDA": {"a_A": 3.178, "c_A": 4.933}, "gap_eV": {"r²SCAN+rVV10": 2.67, "r²SCAN": 2.69, "PBEsol": 2.31, "LDA": 2.29, "HSE06": 3.5}}, "layered hexagonal (held flat)": {"r²SCAN+rVV10": {"a_A": 3.196, "c_A": 4.486, "c_over_a": 1.403, "mean_u": 0.5, "least_and_most_buckling_of_a_column_A": [0.0, 0.0], "volume_per_cation_site_A3": 19.84, "by_element": {"Al": {"coordination": 3.6, "bond_A": 1.856, "bader_charge_e": 2.52}, "Zn": {"coordination": 3.7, "bond_A": 1.971, "bader_charge_e": 1.12}, "Zr": {"coordination": 4.3, "bond_A": 2.035, "bader_charge_e": 2.3}, "N": {"coordination": 3.6, "bond_A": 1.873, "bader_charge_e": -2.39}}, "mean_stress_in_the_plane_GPa": -21.5}, "r²SCAN": {"a_A": 3.2, "c_A": 4.502}, "PBEsol": {"a_A": 3.203, "c_A": 4.479}, "LDA": {"a_A": 3.178, "c_A": 4.432}, "gap_eV": {"r²SCAN+rVV10": 2.19, "r²SCAN": 2.21, "PBEsol": 1.79, "LDA": 1.76, "HSE06": 2.93}, "last_filled_and_first_empty_levels'_shifts_from_the_wurtzite_phase_eV": {"HSE06": [0.87, 0.29]}}}, "r²SCAN+rVV10_structure_of_the_wurtzite_phase": {"cell_A": [[9.589, 0.0, 0.0], [0.0, 11.072, 0.0], [0.0, 0.0, 9.95]], "fractional_positions": {"Al": "0.9995 0.9999 0.9985; 0.1656 0.2465 0.9988; 0.0020 0.1611 0.2514; 0.1652 0.4078 0.2494; 0.9993 0.9990 0.5023; 0.1639 0.2445 0.5024; 0.0001 0.1653 0.7500; 0.1630 0.4119 0.7541; 0.0057 0.5032 0.9945; 0.1601 0.7560 0.9935; 0.0023 0.6733 0.2542; 0.1636 0.9257 0.2520; 0.9973 0.5006 0.5078; 0.1624 0.7588 0.5054; 0.0003 0.6683 0.7497; 0.1658 0.9203 0.7509; 0.3327 0.0009 0.9970; 0.5010 0.2471 0.9989; 0.3319 0.1668 0.2503; 0.5005 0.4020 0.2472; 0.5033 0.2424 0.5020; 0.3340 0.1642 0.7506; 0.3327 0.4920 0.9977; 0.4990 0.7566 0.9884; 0.4997 0.9299 0.2546; 0.5012 0.7592 0.5102; 0.4992 0.9210 0.7511; 0.8325 0.2434 0.9931; 0.6658 0.1588 0.2518; 0.6689 0.9984 0.5011; 0.8335 0.2452 0.5059; 0.6652 0.1646 0.7507; 0.8348 0.4156 0.7551; 0.6618 0.4981 0.9888; 0.8389 0.7541 0.9929; 0.8367 0.9236 0.2523; 0.6719 0.4977 0.5124; 0.8366 0.7529 0.5077; 0.6690 0.6690 0.7521; 0.8344 0.9188 0.7514", "Zn": "0.3319 0.0027 0.5028; 0.5017 0.4089 0.7531; 0.3310 0.6712 0.7559; 0.6670 0.9997 0.9999", "Zr": "0.3268 0.6701 0.2256; 0.3350 0.4967 0.4996; 0.8377 0.4120 0.2402; 0.6682 0.6742 0.2446", "N": "0.9996 0.0025 0.1909; 0.1617 0.2471 0.1910; 0.9976 0.1650 0.4429; 0.1502 0.4106 0.4399; 0.9991 0.0024 0.6924; 0.1650 0.2485 0.6937; 0.0003 0.1658 0.9412; 0.1653 0.4134 0.9453; 0.0156 0.5099 0.1885; 0.1505 0.7635 0.1876; 0.9993 0.6649 0.4448; 0.1545 0.9151 0.4383; 0.9999 0.4994 0.6981; 0.1557 0.7572 0.6934; 0.0007 0.6660 0.9407; 0.1651 0.9191 0.9434; 0.3309 0.0029 0.1925; 0.5027 0.2414 0.1923; 0.3320 0.1820 0.4373; 0.5193 0.4096 0.4391; 0.3310 0.0001 0.7047; 0.4998 0.2366 0.6886; 0.3322 0.1683 0.9445; 0.4978 0.4144 0.9567; 0.3333 0.4818 0.2011; 0.5006 0.7697 0.1833; 0.3335 0.6802 0.4414; 0.5104 0.9142 0.4414; 0.3216 0.4955 0.6986; 0.5096 0.7548 0.6975; 0.3297 0.6636 0.9772; 0.4896 0.9153 0.9389; 0.6695 0.9981 0.2049; 0.8341 0.2352 0.1880; 0.6710 0.1651 0.4433; 0.8348 0.4154 0.4492; 0.6696 0.9998 0.6926; 0.8344 0.2510 0.6959; 0.6662 0.1764 0.9381; 0.8364 0.4169 0.9536; 0.6548 0.4953 0.1849; 0.8468 0.7580 0.1882; 0.6679 0.6651 0.4525; 0.8354 0.9145 0.4444; 0.6784 0.5048 0.6995; 0.8346 0.7508 0.6963; 0.6679 0.6679 0.9501; 0.8447 0.9130 0.9388"}}, "run_times": ["one phase's search with PET-MAD, and its r²SCAN+rVV10 relaxations in our DFT code, 2 runs (96 atoms): 121 to 228 s each on 8 vCPUs (AMD EPYC).", "one phase's r²SCAN+rVV10 relaxations in our DFT code as a clamped film, with starts and steps from PET-MAD (96 atoms): 211 s on 8 vCPUs (Intel Xeon).", "one route's r²SCAN+rVV10 relaxations and elastic bands in our DFT code, with starts and steps from PET-MAD (96 atoms): 684 s on 8 vCPUs (AMD EPYC 9755).", "r²SCAN+rVV10 single points in our DFT code, with a search for lower electronic states and Bader charges (96 atoms): 353 s on 8 vCPUs (AMD EPYC 9755).", "the phases, bands and saddle relaxed again in r²SCAN, in our DFT code, with steps from PET-MAD (96 atoms): 354 s on 8 vCPUs (AMD EPYC 9755).", "r²SCAN single points in our DFT code, with a search for lower electronic states (96 atoms): 167 s on 8 vCPUs (AMD EPYC 9755).", "the phases, bands and saddle relaxed again in PBEsol, in our DFT code, with steps from PET-MAD (96 atoms): 384 s on 8 vCPUs (AMD EPYC 9755).", "PBEsol single points in our DFT code, with a search for lower electronic states (96 atoms): 44 s on 8 vCPUs (AMD EPYC 9755).", "the phases, bands and saddle relaxed again in LDA, in our DFT code, with steps from PET-MAD (96 atoms): 298 s on 8 vCPUs (AMD EPYC 9755).", "LDA single points in our DFT code, with a search for lower electronic states (96 atoms): 36 s on 8 vCPUs (AMD EPYC 9755).", "HSE06 single points in our DFT code, with a search for lower electronic states (96 atoms): 26 s on one H100."]}